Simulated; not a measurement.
{"formula": "AuGaSn2", "space_group": "R3m", "property": "relaxed structure and formation energy", "method": {"name": "r²SCAN", "program": "dft", "known_error": "On alloys and other crystals with few anions or none in our tests, it missed measured formation enthalpies by 0.05 eV per atom and volumes by 1.5% on average. Its competing phases and elements may have used any of our builds. Put on one zero, their energies agreed within 0.13 meV per atom in nine of ten, but about one magnetic run in fifty ended in another state."}, "notes": ["A learned potential took the relaxation's first steps, and DFT finished it. No distortion of lower symmetry was looked for, except any that an order of spins or orbitals brings, so the crystal may be unstable against one.", "The values with spin–orbit coupling rest on a further run, with no atom moved. All the others leave it out.", "The hull is built from a list of measured and predicted phases of these elements, in the same method. Most of those were relaxed by a learned potential and then loosely by DFT, which in a few left the potential's cell as it was.", "In our tests the cohesive energies of 22 transition metals missed by 0.4 eV per atom on average, and a compound carries its elements' errors in proportion.", "The states at the Fermi level are averaged over about 0.1 eV.", "A label such as Sn1 counts that element's sites, in the structure's order.", "The formation energy is relative to fcc Au, α-Ga and grey Sn.", "Our list of phases has no other structure of this formula, so none was compared.", "r²SCAN puts grey tin, the reference for Sn, about 0.1 eV per atom too far below white tin, the metal (against the real difference in Mehl et al., arXiv:2010.07168). So a metal's formation energy can be about 0.1 eV too high for each Sn atom, as our fit to measured intermetallics also finds, with a wide scatter. That changes its energy above the hull only where elemental Sn is a competing phase."], "structure": {"cell": {"a": 4.305, "c": 17.878}, "sites": [["Au", "3a", 0, 0, 0], ["Ga", "3a", 0, 0, 0.1598], ["Sn", "3a", 0, 0, 0.409], ["Sn", "3a", 0, 0, 0.5863]], "relaxed_in": "r²SCAN", "before_relaxation": {"source": "a calculated one from the Alexandria database", "space_group": "R3m", "cell": {"a": 4.417, "c": 17.723}, "sites": [["Au", "3a", 0, 0, 0], ["Ga", "3a", 0, 0, 0.1642], ["Sn", "3a", 0, 0, 0.4063], ["Sn", "3a", 0, 0, 0.5898]]}}, "values": {"formation_energy_eV_per_atom": 0.018, "energy_above_hull_meV_per_atom": 141, "cohesive_energy_eV_per_atom": 3.18, "band_gap_eV": 0.0, "states_at_fermi_level_per_eV_per_atom": 0.41, "unenhanced_sommerfeld_coefficient_mJ_per_K2_per_mol_of_atoms": 0.96, "density_g_per_cm3": 8.75, "volume_Å3_per_atom": 23.91, "magnetic_order": "none", "formation_energy_with_spin_orbit_eV_per_atom": 0.016, "band_gap_with_spin_orbit_eV": 0.0, "states_at_fermi_level_with_spin_orbit_per_eV_per_atom": 0.41, "dimensions_of_bonding": 3, "is_polar": true, "nearest_neighbours_Å": {"Au–Sn": 2.83, "Au–Ga": 2.86}, "neighbours": {"Au": "6 Sn (3 at 2.83 and 3 at 2.87 Å) and 1 Ga at 2.86 Å", "Ga": "1 Au at 2.86 Å and 6 Sn (3 at 2.90 and 3 at 2.99 Å)", "Sn1": "3 Au at 2.83 Å, 3 Ga at 2.90 Å and 1 Sn at 3.17 Å", "Sn2": "3 Au at 2.87 Å, 3 Ga at 2.99 Å and 1 Sn at 3.17 Å"}, "lowest_mixture_of_other_formulas": [{"formula": "Au2Ga2Sn", "space_group": "P6_3/mmc", "share_of_atoms": 0.625, "formation_energy_eV_per_atom": -0.197, "structure_is_by_analogy": true}, {"formula": "Sn", "share_of_atoms": 0.375}], "energy_above_that_mixture_meV_per_atom": 141}, "notes_on_the_results": {"notes": ["No moments survive from a start with parallel spins."]}, "run_times": {"relaxation_and_ground_state": ["The learned potential PET-MAD, first guess at the structure, which DFT may not use (4 atoms): 14 s on 4 vCPUs (AMD EPYC).", "r²SCAN single point, 3 runs (4 atoms): from 9 s (320 k-points, light settings) to 13 s (320 k-points, spin-polarised, light settings) on 4 vCPUs (Intel Xeon), summing to 32 s.", "r²SCAN relaxation (4 atoms, 500 k-points, 5 steps): 21 s on 4 vCPUs (Intel Xeon).", "r²SCAN relaxation (4 atoms, 2,560 k-points, 6 steps): 27 s on 16 vCPUs (Intel Xeon).", "r²SCAN single point with band energies (4 atoms, 500 k-points, bands at 264 k-points): 27 s on 4 vCPUs (Intel Xeon).", "r²SCAN single point with density of states (4 atoms, 1,568 k-points): 20 s on 4 vCPUs (AMD EPYC).", "r²SCAN+SOC single point with density of states (4 atoms, 1,568 k-points): 38 s on 16 vCPUs (Intel Xeon).", "Together these used 25 vCPU-minutes."]}}